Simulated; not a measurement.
{"formula": "Pa3IBr7", "space_group": "P3m1", "property": "relaxed structure and formation energy", "method": {"name": "r²SCAN+rVV10", "program": "dft", "known_error": "On compounds of Pa to Cm in our tests, with or without rVV10, it missed over 50 measured formation enthalpies by 0.07 to 0.08 eV per atom and 147 volumes by 2.2% on average. Its competing phases and elements may have used any of our builds. Put on one zero, their energies agreed within 0.13 meV per atom in nine of ten, but about one magnetic run in fifty ended in another state."}, "notes": ["The values with spin–orbit coupling rest on a further run, with no atom moved and the spins started along c. All the others leave it out. With Pa to Cm we haven't tested the coupling's effect on the formation energy against measurement, and it can differ much between functionals and between programs.", "The hull is built from a list of measured and predicted phases of these elements, in the same method. Most of those were relaxed by a learned potential and then loosely by DFT, which in a few left the potential's cell as it was.", "In our tests the cohesive energies of Th to Cm missed by up to 1 eV per atom.", "A label such as Br1 counts that element's sites, in the structure's order.", "Our list of phases has no other structure of this formula, so none was compared.", "Few compounds of Pa have been made, so a missing competing phase is likelier than usual.", "A partly filled 5f shell has several states in r²SCAN, and a calculation can end in one that is up to 0.1 eV per atom above the lowest, with another gap and another ranking of the magnetic orders.", "The moments on protactinium are the spins alone, without the orbital moment, which opposes the spin and is usually as large or larger. The real moments on protactinium, and their order, may be quite different, or they may vanish.", "Protactinium has no stable isotope, so this crystal is radioactive.", "With spin–orbit coupling a gap in r²SCAN+rVV10 is usually too narrow, so it needn't be nearer the real one than the gap without.", "r²SCAN+rVV10 can choose the wrong magnetic order, or give one to a crystal that really has none."], "caution": "Some of these results are doubtful; see the notes after them.", "structure": {"cell": {"a": 7.594, "c": 7.019}, "sites": [["Pa", "3d", 0.1724, 0.8276, 0], ["I", "1a", 0, 0, 0.3118], ["Br", "1b", "1/3", "2/3", 0.7012], ["Br", "3d", 0.5079, 0.4921, 0.2588], ["Br", "3d", 0.8247, 0.1753, 0.7485]], "relaxed_in": "r²SCAN+rVV10", "before_relaxation": {"source": "a calculated one from the Alexandria database", "space_group": "P3m1", "cell": {"a": 7.783, "c": 7.731}, "sites": [["Pa", "3d", 0.1682, 0.8318, 0], ["I", "1a", 0, 0, 0.2848], ["Br", "1b", "1/3", "2/3", 0.7425], ["Br", "3d", 0.5044, 0.4956, 0.2301], ["Br", "3d", 0.8292, 0.1708, 0.7707]]}}, "values": {"formation_energy_eV_per_atom": -1.449, "energy_above_hull_meV_per_atom": 76, "cohesive_energy_eV_per_atom": 4.4, "band_gap_eV": 0.57, "gap_is_direct": false, "least_direct_gap_eV": 0.73, "density_g_per_cm3": 6.53, "volume_Å3_per_atom": 31.87, "magnetic_order": "ferromagnetic", "kind_of_order_is_decided_in_this_method": false, "net_moment_μB_per_formula_unit": 5.0, "formation_energy_with_spin_orbit_eV_per_atom": -1.439, "band_gap_with_spin_orbit_eV": 0.44, "dimensions_of_bonding": 2, "is_polar": true, "nearest_neighbours_Å": {"Pa–Br": 2.86, "Pa–I": 3.15}, "neighbours": {"Pa": "5 Br (2 at 2.86, 2 at 2.89 and 1 at 2.98 Å), 1 I at 3.15 Å and 2 Pa at 3.67 Å [PaBr₅I octahedron, angles 79 to 102°]", "I": "3 Pa at 3.15 Å", "Br1": "3 Pa at 2.98 Å", "Br2": "2 Pa at 2.86 Å (80° apart)", "Br3": "2 Pa at 2.89 Å (86° apart)"}, "lowest_mixture_of_other_formulas": [{"formula": "PaBr3", "space_group": "Cmcm", "share_of_atoms": 0.849, "formation_energy_eV_per_atom": -1.637, "structure_is_by_analogy": true}, {"formula": "PaI3", "space_group": "Cmcm", "share_of_atoms": 0.121, "formation_energy_eV_per_atom": -1.118, "structure_is_by_analogy": true}, {"formula": "Pa", "share_of_atoms": 0.03}], "energy_above_that_mixture_meV_per_atom": 76}, "notes_on_the_results": {"notes": ["DFT reaches this structure both by itself and after a learned potential has taken the relaxation's first steps. No distortion of lower symmetry was looked for, except any that an order of spins or orbitals brings, so the crystal may be unstable against one.", "Through its 1 I and 5 Br, Pa shares edges with 4 Pa.", "The strongest bonds, judged by their lengths, form layers, and the shortest contact between those is I–Br at 3.84 Å.", "The formation energy is relative to tetragonal Pa, solid I₂ and solid Br₂.", "The magnetic order is undecided, since the lowest states are too close to rank with confidence.", "The band gap runs from the top of the valence bands at K in the minority spin to the bottom of the conduction bands at L in the other. The least direct gap within one spin lies at A. r²SCAN puts the filled 5f levels of protactinium too high and the empty ones too low, so the real gap may be much wider than r²SCAN's, as it was by 1.5 to 2 eV in our tests of three dioxides.", "Spin–orbit coupling changes the gap by at most a third, and on average narrows the direct gaps by under a third of the least one, so the bands are taken not to be inverted by it."]}, "run_times": {"relaxation_and_ground_state": ["The learned potential PET-MAD, first guess at the structure, which DFT may not use (11 atoms): 12 s on 4 vCPUs (AMD EPYC).", "r²SCAN+rVV10 single point, 3 runs (11 atoms): from 24 s (4×4×4 k-mesh, light settings) to 47 s (4×4×4 k-mesh, spin-polarised, light settings) on 4 vCPUs (Intel Xeon), summing to 1.7 min.", "r²SCAN+rVV10 single point, 13 runs (spin-polarised): from 9 s (11 atoms, 5×5×5 k-mesh, light settings) to 2.5 min (22 atoms, 72 k-points, light settings) on 16 vCPUs, summing to 8.3 min.", "r²SCAN+rVV10 relaxation, 6 runs (spin-polarised): from 18 s (11 atoms, 48 k-points, 4 steps) to 64 s (11 atoms, 150 k-points, 7 steps) on 16 vCPUs (Intel Xeon), summing to 3.2 min.", "r²SCAN+rVV10 single point (11 atoms, 3×3×3 k-mesh, spin-polarised): 2.6 min on 4 vCPUs (Intel Xeon).", "r²SCAN+rVV10 single point, 3 runs (spin-polarised, light settings): from 60 s (11 atoms, 4×4×4 k-mesh) to 3.7 min (22 atoms, 32 k-points) on 16 vCPUs (Intel Xeon), summing to 6.2 min.", "r²SCAN+rVV10 single point with band energies, 3 runs (11 atoms, spin-polarised): from 19 s (48 k-points, bands at 12 k-points) to 33 s (150 k-points, bands at 15 k-points) on 16 vCPUs (Intel Xeon), summing to 84 s.", "r²SCAN+rVV10+SOC single point with band energies, 2 runs (11 atoms, 48 k-points): 39 s (bands at 12 k-points) and 40 s (with a search for the band edges over many further k-points) on 16 vCPUs (Intel Xeon).", "Together these used 5.7 vCPU-hours."]}}